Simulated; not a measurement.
{"formula": "Cs3KNp2Te6", "space_group": "C2/m", "property": "Bader charges", "method": {"name": "r²SCAN+rVV10, with Bader's analysis of the density", "program": "our DFT code", "known_error": "In our tests on over 100 crystals, our DFT code's and VASP's mean charges of an element differed by 0.01 e in the median, and by about 0.3 e at most, in perchlorates, where our DFT code's match a calculation with all the electrons."}, "notes": ["A Bader charge is not an oxidation state: in a salt it's usually smaller, and in an alloy it also counts how the atoms share the space.", "Our own script averages the atoms' charges, and gives any maximum of the density on a bond between two like atoms of a non-metal or metalloid to those atoms.", "The values leave out spin–orbit coupling.", "The remaining notes are on the crystal's structure and ground state.", "A partly filled 5f shell has several states in r²SCAN, and a calculation can end in one that is up to 0.1 eV per atom above the lowest, with another gap and another ranking of the magnetic orders.", "The ground state's moments on neptunium are the spins alone, without the orbital moments that spin–orbit coupling brings. The real moments on neptunium, and their order, may be quite different, or they may vanish.", "With moments on an open 5f shell, the gap in r²SCAN+rVV10 was typically one to two thirds of HSE06's in our tests, both without spin–orbit coupling, which may narrow them.", "With spin–orbit coupling a gap in r²SCAN+rVV10 is usually too narrow, so it needn't be nearer the real one than the gap without.", "r²SCAN+rVV10 can choose the wrong magnetic order, or give one to a crystal that really has none."], "caution": "The crystal's structure or ground state is in some doubt; see the notes after the results.", "structure": {"cell": {"a": 8.115, "b": 14.001, "c": 9.187, "beta": 106.92}, "sites": [["Cs", "2a", 0, 0, 0], ["Cs", "4g", 0, 0.3497, 0], ["K", "2d", 0, 0.5, 0.5], ["Np", "4h", 0, 0.1683, 0.5], ["Te", "4i", 0.1949, 0, 0.6882], ["Te", "8j", 0.2484, 0.1853, 0.3022]], "relaxed_in": "r²SCAN+rVV10", "starting_structure": "a calculated one from the Alexandria database"}, "values": {"mean_charges_e": {"Cs": 0.76, "K": 0.78, "Np": 1.74, "Te": -1.09}, "mean_basin_volumes_Å3": {"Cs": 41.1, "K": 21.6, "Np": 23.0, "Te": 51.2}}, "ground_state": {"method": "r²SCAN+rVV10", "program": "our DFT code", "energy_above_hull_meV_per_atom": 5, "magnetic_order": "antiferromagnetic"}, "notes_on_the_results": {"notes": ["The remaining notes are on the crystal's structure and ground state.", "The ground state's band edges weren't searched for again with spin–orbit coupling, so its gap with that may be too wide."]}, "run_times": {"this_property": ["Our DFT code, r²SCAN+rVV10 single point with Bader charges (24 atoms, 48 k-points, spin-polarised): 27 min on 16 vCPUs (Intel Xeon)."]}}